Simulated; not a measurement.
{"formula": "AgBiSe2", "space_group": "R-3m", "property": "dielectric response", "method": {"name": "r²SCAN perturbation theory, at 0 K", "program": "dft", "known_error": "In our tests of r²SCAN on salts of Pb or Bi, without spin–orbit coupling, the static permittivity was typically 17% from the measured one and up to 68% (12 crystals), and the electronic permittivity was typically 26% too low where it was over 10 (6 crystals)."}, "notes": ["The indices and the reflectance, at normal incidence, hold well below the gap and above the vibrations, and the polarisability is by Clausius and Mossotti's relation. A single permittivity is a mean over directions, and the single index and the reflectance follow from the mean electronic permittivity. The principal indices are listed lowest first, and the birefringence is their spread.", "Tensors have x along a and y in the plane of a and b, and a Born tensor is that of the atom at its site's listed position, with a row for each direction of the field.", "The listed frequencies are harmonic, at Γ and transverse, with each degenerate set given once. Stability away from Γ wasn't calculated.", "The remaining notes are on the crystal's structure and ground state.", "A measured crystal that otherwise matches it is reported with a distortion to a lower symmetry, which the calculated one lacks.", "r²SCAN puts Cu's and Ag's filled d levels too high, so such a compound's gap is typically 0.6 to 1.1 eV too narrow, and can close.", "With spin–orbit coupling a gap in r²SCAN is usually too narrow, so it needn't be nearer the real one than the gap without."], "caution": "Some of these results are doubtful; see the notes after them.", "structure": {"cell": {"a": 4.171, "c": 19.801}, "sites": [["Ag", "3a", 0, 0, 0], ["Bi", "3b", 0, 0, 0.5], ["Se", "6c", 0, 0, 0.2538]], "relaxed_in": "r²SCAN", "starting_structure": "a measured one from the Crystallography Open Database"}, "values": {"static_permittivity": 83.6, "electronic_permittivity": 18.7, "ionic_permittivity": 64.9, "refractive_index": 4.32, "principal_refractive_indices": [3.984, 4.479, 4.479], "birefringence": 0.494, "reflectance_below_the_gap": 0.389, "electronic_polarisability_Å3_per_formula_unit": 20.3, "static_permittivity_tensor": [[105, 0, 0], [0, 105, 0], [0, 0, 41.0]], "electronic_permittivity_tensor": [[20.1, 0, 0], [0, 20.1, 0], [0, 0, 15.9]], "born_charges_e": [{"site": "Ag", "mean": 2.13, "tensor": [[1.91, 0, 0], [0, 1.91, 0], [0, 0, 2.59]]}, {"site": "Bi", "mean": 5.54, "tensor": [[6.73, 0, 0], [0, 6.73, 0], [0, 0, 3.18]]}, {"site": "Se", "mean": -3.84, "tensor": [[-4.32, 0, 0], [0, -4.32, 0], [0, 0, -2.88]]}], "infrared_active_frequencies_cm-1": [62, 62, 70, 139], "permittivity_that_each_adds": [36.7, 7.05, 19.8, 1.33], "other_optical_frequencies_cm-1": [123, 156], "highest_polar_longitudinal_frequency_cm-1": 160}, "ground_state": {"method": "r²SCAN", "program": "dft", "energy_above_hull_meV_per_atom": 0, "magnetic_order": "none"}, "notes_on_the_results": {"notes": ["The k-mesh may be coarse for the vibrations. It wasn't refined further, since a small error in their forces would change the static permittivity by under 4%.", "The least direct gap is only 1.19 eV in r²SCAN, whose gaps are usually too narrow, and spin–orbit coupling is left out, so the electronic permittivity and the figures that follow from it may be far off.", "Of the 64.9 that the ions add to the mean permittivity, 36.7 comes from the vibration at 62 cm⁻¹ (kinetic energy 56% Bi, 30% Se and 14% Ag), 19.8 from that at 70 cm⁻¹ (63% Ag and 36% Se) and 7.05 from that at 62 cm⁻¹ (71% Ag and 26% Se). The polar vibrations' mean frequency, weighted by what each adds and taken over inverse squares, is 65 cm⁻¹.", "The lowest optical vibration's kinetic energy is 56% Bi, 30% Se and 14% Ag, and the highest one's 100% Se.", "Spin–orbit coupling more than halves the gap in r²SCAN, so these values, which leave it out, may be far off.", "The structure's symmetry forbids piezoelectricity.", "The remaining notes are on the crystal's structure and ground state.", "The crystal's relaxation began in space group P-3m1 with 12 atoms in the primitive cell, and ended within 0.03 Å of the higher symmetry of space group R-3m.", "Learned potentials relaxed some other structures of this formula and put them higher, and DFT didn't calculate them, so one may still be lower."]}, "run_times": {"this_property": ["r²SCAN DFPT Γ-point phonons, permittivity and Born charges with their ground state (4 atoms, 256 k-points, 1,372-point k-mesh for the density and further k-points of its own for the field's response): 53 s on 16 vCPUs (AMD EPYC)."]}}